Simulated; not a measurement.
{"formula": "BaAu2O4", "space_group": "I4_1/a", "property": "lattice thermal conductivity", "of": {"temperature_K": 600}, "method": {"name": "the phonons' Boltzmann equation with three-phonon, four-phonon and isotope scattering, and wave-like tunnelling between branches, on forces from r²SCAN", "program": "The DFT code, phono3py 4.13 and FourPhonon 1.3, with our own scripts for the force constants", "known_error": "In our test of r²SCAN near 300 K on 44 crystals that are bonded in three dimensions, it lay typically 13% above single crystals' measured values and 50% above polycrystals', and one in ten was off by a factor of 2."}, "notes": ["The conductivity is a mean over directions, for the perfect lattice as it is at 0 K, whether or not that survives to this temperature.", "The force constants were fitted to the forces in 100 randomly displaced supercells, with Born charges found by perturbation theory with r²SCAN.", "The strongest bonds set the cubic forces' share, which says little of a loosely held atom.", "The carriers' medians are weighted by the heat that each mode carries, and that of the free path needn't be the product of the other two. These medians follow whichever modes still carry the heat, so more scattering can raise them.", "Branches are counted from the lowest at each wavevector.", "The phonons' mesh has 490 wavevectors, and a listed mode's share of the heat is that of all its equivalent wavevectors together. The modes nearest Γ also stand for the longer waves that the mesh misses, so their shares, and those of the lowest frequencies, depend on the mesh.", "Tunnelling between branches is in the conductivity, and is left out of the shares of the heat and of the medians.", "The grains' walls are taken to scatter every phonon. The values by axis within one grain have the bulk crystal's tunnelling.", "Wavevectors q are in the reciprocal axes of the conventional cell.", "The values leave out spin–orbit coupling.", "The remaining notes are on the crystal's structure and ground state.", "In our tests on compounds of Rh, Ir, Pd, Pt or Au with oxygen or a halogen, the gap in r²SCAN was typically 30 to 50% narrower than HSE06's, which may itself be too wide."], "values": {"conductivity_W_per_m_K": 5.5, "conductivity_by_axis_W_per_m_K": {"a": 5.1, "b": 5.1, "c": 6.3}, "isotopically_pure_conductivity_W_per_m_K": 5.5, "conductivity_in_100_nm_grains_W_per_m_K": 3.8, "conductivity_by_axis_within_one_100_nm_grain_W_per_m_K": {"a": 3.6, "b": 3.6, "c": 4.3}, "frequency_below_which_heat_is_carried_in_100_nm_grains_cm-1": {"50%": 56, "90%": 139}, "percent_of_heat_by_the_lowest_three_branches_in_100_nm_grains": 65, "lattice_thermal_diffusivity_mm2_per_s": 2.2, "isochoric_heat_capacity_MJ_per_m3_K": 2.53, "heat_carriers": {"median_free_path_nm": 37, "median_speed_km_per_s": 2.1, "median_lifetime_ps": 15, "percent_of_heat_capacity_that_carries_half_the_heat": 1.3}, "frequency_below_which_heat_is_carried_cm-1": {"50%": 47, "90%": 111}, "percent_of_heat_by_frequency_cm-1": {"0 to 20": 12, "20 to 40": 27, "40 to 60": 24, "60 to 80": 16, "80 to 100": 8, "100 to 120": 4, "120 to 140": 2, "140 to 160": 1, "160 to 180": 1, "over 180": 5}, "percent_of_heat_by_branch": {"1": 29, "2": 21, "3": 24, "4": 4, "5": 4, "6": 2, "7 to 42": 14}, "modes_that_carry_the_most_heat": [{"branch": 3, "at": "q = (1/7, 0, 1/5)", "equivalent_wavevectors": 8, "frequency_cm-1": 42, "speed_km_per_s": 4.4, "lifetime_ps": 22, "percent_of_heat": 4.0}, {"branch": 3, "at": "q = (1/7, 0, 0)", "equivalent_wavevectors": 4, "frequency_cm-1": 27, "speed_km_per_s": 3.7, "lifetime_ps": 36, "percent_of_heat": 2.9}, {"branch": 2, "at": "q = (1/7, 0, 0)", "equivalent_wavevectors": 4, "frequency_cm-1": 15, "speed_km_per_s": 2.1, "lifetime_ps": 100, "percent_of_heat": 2.7}, {"branch": 1, "at": "q = (1/7, 0, 0)", "equivalent_wavevectors": 4, "frequency_cm-1": 13, "speed_km_per_s": 2.7, "lifetime_ps": 63, "percent_of_heat": 2.6}, {"branch": 1, "at": "q = (1/7, 0, 1/5)", "equivalent_wavevectors": 8, "frequency_cm-1": 18, "speed_km_per_s": 2.2, "lifetime_ps": 60, "percent_of_heat": 2.6}, {"branch": 3, "at": "q = (1/7, 1/7, 1/5)", "equivalent_wavevectors": 8, "frequency_cm-1": 50, "speed_km_per_s": 4.1, "lifetime_ps": 15, "percent_of_heat": 2.2}, {"branch": 3, "at": "q = (0, 0, 1/5)", "equivalent_wavevectors": 2, "frequency_cm-1": 33, "speed_km_per_s": 5.0, "lifetime_ps": 31, "percent_of_heat": 1.9}, {"branch": 3, "at": "q = (1/7, 0, 2/5)", "equivalent_wavevectors": 8, "frequency_cm-1": 69, "speed_km_per_s": 4.2, "lifetime_ps": 14, "percent_of_heat": 1.9}], "heat_capacity_weighted_anharmonic_linewidth_percent_of_frequency": 3.4, "cubic_forces_at_classical_thermal_displacements_percent_of_harmonic": 21, "four_phonon_percent_of_heat_carrying_phonons_scattering": 10, "tunnelling_percent_of_conductivity": 6}, "structure": {"origin_choice": 2, "cell": {"a": 6.472, "c": 10.27}, "sites": [["Ba", "4a", 0, 0.25, 0.125], ["Au", "8d", 0, 0, 0.5], ["O", "16f", 0.1491, 0.0153, 0.3291]], "relaxed_in": "r²SCAN", "starting_structure": "a measured one from the Crystallography Open Database"}, "ground_state": {"method": "r²SCAN", "program": "dft", "energy_above_hull_meV_per_atom": 0, "magnetic_order": "none"}, "notes_on_the_results": {"notes": ["The conductivity would be 11% higher without four-phonon scattering, and unchanged in the relaxation-time approximation.", "Our own correction for the longest sound waves, which phono3py's mesh samples poorly, gives 11% of the conductivity.", "Tunnelling isn't calculated again for the mean values without four-phonon scattering, with one isotope of each element and in grains, but is held at 0.31 W/(m K).", "By the fitted force constants, the lowest optical mode at Γ is 88 cm⁻¹, with 52% of its kinetic energy on Au and 44% on Ba; and the lowest mode of the waves that double the cell, at the zone-boundary point q = (0, 0, 1), is 53 cm⁻¹, moving the atoms mostly perpendicular to c, with 54% of its kinetic energy on Au, 31% on Ba and 15% on O.", "A separate calculation of its harmonic spectrum, by frozen waves, found no imaginary mode at its own wavevectors."]}, "run_times": {"this_property": ["Drawing of randomly displaced supercells: 2 s on 4 vCPUs (Intel Xeon).", "r²SCAN single point, 98 runs: from 10 s (42 atoms, 12 k-points) to 43 s (70 atoms, 16 k-points) on 16 vCPUs (AMD EPYC), summing to 33 min.", "r²SCAN single point, 6 runs (42 atoms, 9 k-points): 24 to 31 s each on 4 vCPUs (AMD EPYC), summing to 2.7 min.", "r²SCAN DFPT permittivity and Born charges with their ground state (14 atoms, 75 k-points, further k-points of its own for the field's response): 25 s on 4 vCPUs (Intel Xeon 6975P-C).", "phono3py and FourPhonon, phonon Boltzmann transport with three-phonon scattering and randomly sampled four-phonon processes, after a fit of force constants to given forces (14 atoms, 490 three-phonon q-points): 4.0 min on 16 vCPUs (Intel Xeon).", "Together these used 10 vCPU-hours."]}}